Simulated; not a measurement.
{"material": "amorphous SiO₂/largely crystalline HfO₂ with an oxide layer of 75% Tm and 25% C", "family": "dipole layers between amorphous silica and largely crystalline hafnia", "design": {"dopant": "Tm", "codopant": "C", "share": 25}, "added_cations_1e14_per_cm2": {"C": 1.81, "Tm": 5.44}, "method": "Learned potentials made this structure. NEP89 quenched the two films, and PET-MAD relaxed them, and then, with every mass set to 25 u, melted the middle of the stack at 5000 K, held it at 3200 K for 4.5 ps, cooled it to 1400 K in 9 ps and then to 100 K, and relaxed it. r²SCAN in our DFT code at 500 eV (PAW, Γ point, dipole correction) then relaxed it for up to 12 steps, towards 0.12 eV/Å. Atoms tagged 0 stayed where the potentials put them, and those tagged 2 moved as one body. The undoped stacks' and crystalline oxides' values were calculated beforehand in our DFT code, with the same PAW files. A threshold shift is the vacuum step of a blank, which is the same stack with a layer of HfO₂, less this stack's. The learned potential is poor for open 4f shells, so it melted Lu in place of Tm, and only the DFT relaxation tells the two apart. There Tm is trivalent, with its 4f electrons held in the core, so their levels are left out of the gap. In trials with C alone, no chain of bonds joined the silica to the hafnia in 12 of 16 cells. The shift of such a cell is that of two separate faces with the oxide between them, and not of a bonded gate stack. About half of the carbon was free CO₂.", "check_against_measurements": "This method missed its check: for six elements, differences between mean shifts were 0.32 V off, where 0.25 was allowed and predicting no change gives 0.44. That supports a large change's direction, and not its size. The other quantities are unchecked. No measured shift was compared for C. No measured shift was compared for Tm.", "limits": "There is no silicon channel, gate metal or fixed charge, and the layer was put at the interface by hand. The potentials have no explicit long-range electrostatics. PET-MAD's energies favour large dipoles more than r²SCAN's do, so it probably exaggerates differences between layers. The slab's free faces can set its gap. The melt's height is fixed by an assumed volume for each oxide, which the added thickness mostly repeats.", "note": "This is one small glass. Its step scatters from glass to glass by 0.6 to 1.2 V, depending on the layer, so only the mean of many is a prediction. A state's shares are as our DFT code divides it among the atoms, and another division would give other shares.", "caution": "Some of these results are doubtful; see the notes after them.", "zero_of_the_shifts": "The blank only adds HfO₂ to HfO₂, which should shift nothing, yet its vacuum step lies 0.26 ± 0.05 V from that of the stack with no layer, for an unknown cause. So the zero of these shifts is unsure by about that much, and those from the blank were mostly more negative than the measured ones.", "threshold_shift_of_all_cells_V": {"mean": -0.318, "standard_error": 0.092, "cells": 124, "mean_from_the_stack_with_no_layer": -0.047}, "r2SCAN": {"vacuum_step_hafnia_less_silica_eV": -3.228, "slab_gap_eV": 2.881, "highest_filled_state_shares": {"O": 0.95, "Si": 0.03, "Hf": 0.0, "C": 0.0, "Tm": 0.02}, "lowest_empty_state_shares": {"O": 0.39, "Si": 0.0, "Hf": 0.61, "C": 0.0, "Tm": 0.0}, "threshold_shift_V": 1.735, "largest_force_left_eV_per_angstrom": 0.108, "dopants": {"C": {"effective_coordination_number": 2.5, "oxygen_bond_angstrom": 1.222, "share_of_its_oxygens_on_Si": 0.0, "share_of_its_oxygens_on_Hf": 0.2}, "Tm": {"effective_coordination_number": 5.28, "oxygen_bond_angstrom": 2.209, "share_of_its_oxygens_on_Si": 0.71, "share_of_its_oxygens_on_Hf": 0.33}}, "Si_O_Si_bridges": 39, "oxygens_on_one_Si": 18, "O_O_bonds": 0}, "HSE06_on_that_structure": {"vacuum_step_hafnia_less_silica_eV": -3.409, "slab_gap_eV": 3.928}, "structure_from_the_learned_potentials": {"cell_angstrom": [10.5, 10.5, 29.0], "elements": "O Si Si O O Si Si O O Si O O Si O O O O O Si O O O O O O O O O Si O O Si O O O Si Si O O O Si O O O Si O O Si O O Si Si Si O Si O O O O Si O O Si Si Si O Si Si O O O O Hf Hf O Hf Hf O O O Hf Hf O O O O O O O O O O Hf O O O Hf Hf Hf O O O O O O Hf O Hf O O O O O O O O O Hf Hf Hf O O O Hf O O O Hf O O Hf Hf Hf O O Hf O O Hf O O Hf O Hf O O O C Tm O Tm Tm O O O O O O O Tm Tm O C Tm O", "tags": "100010111110100100110000101010101110111100001000010111000110101000100110121112112212122212122221121221112221121211222221211111121211212222111122111111111111111111111", "positions_angstrom": [[10.324, 0.33, 9.497], [2.773, 7.508, 5.895], [5.548, 6.995, 6.699], [3.584, 1.217, 7.64], [2.185, 1.624, 9.792], [3.217, 6.475, 8.406], [10.194, 4.504, 10.29], [0.591, 1.077, 11.888], [4.037, 10.374, 10.175], [4.591, 10.159, 11.687], [7.574, 2.626, 8.992], [2.497, 7.604, 7.495], [0.652, 1.468, 10.343], [8.548, 8.969, 5.737], [0.393, 4.509, 6.474], [1.306, 8.821, 12.854], [6.854, 7.806, 7.211], [10.115, 5.268, 8.837], [3.636, 1.22, 9.267], [3.48, 10.456, 12.889], [9.142, 8.653, 8.308], [6.147, 5.694, 5.938], [2.276, 0.732, 5.508], [8.913, 0.657, 7.274], [0.7, 5.315, 11.203], [10.33, 0.14, 5.13], [0.0, 2.929, 10.033], [8.212, 4.478, 7.181], [4.68, 3.188, 16.41], [4.796, 1.503, 5.358], [8.753, 4.58, 11.059], [2.027, 4.667, 6.428], [3.08, 6.696, 9.963], [3.185, 3.536, 15.94], [4.842, 2.238, 9.625], [0.05, 9.358, 8.728], [6.033, 3.231, 9.189], [5.894, 0.619, 11.925], [5.096, 8.655, 12.064], [2.192, 9.952, 15.19], [6.69, 4.342, 6.638], [7.545, 0.778, 5.014], [4.416, 7.71, 5.743], [2.776, 3.269, 6.018], [7.433, 0.583, 11.274], [5.593, 3.934, 7.781], [2.401, 5.958, 5.46], [9.656, 5.201, 7.289], [9.346, 6.672, 6.678], [7.855, 2.119, 11.673], [8.824, 0.057, 5.742], [5.222, 8.047, 13.59], [9.815, 7.4, 15.272], [0.728, 8.404, 9.791], [1.202, 10.078, 5.835], [2.55, 5.073, 7.916], [4.798, 6.534, 8.06], [3.655, 8.193, 14.181], [6.26, 4.108, 10.534], [6.364, 1.635, 5.771], [7.082, 3.958, 13.079], [6.475, 1.238, 7.353], [7.491, 3.74, 11.539], [3.366, 1.736, 6.125], [7.773, 1.135, 8.337], [0.888, 9.844, 7.426], [2.563, 9.326, 13.695], [8.456, 7.984, 7.003], [6.737, 3.186, 5.526], [5.839, 6.613, 13.612], [7.484, 0.229, 9.681], [1.851, 8.677, 5.242], [4.464, 3.426, 19.729], [4.585, 2.234, 23.56], [0.653, 9.855, 18.122], [8.257, 3.578, 19.819], [0.974, 8.772, 19.851], [2.834, 1.086, 23.984], [0.253, 1.758, 17.091], [5.916, 9.068, 14.71], [2.832, 10.152, 22.457], [6.337, 10.15, 22.455], [8.6, 3.438, 15.299], [4.584, 3.487, 21.978], [7.657, 7.21, 18.967], [6.337, 8.778, 23.925], [9.835, 8.777, 23.936], [8.096, 8.739, 21.974], [4.723, 1.559, 16.739], [2.832, 6.339, 23.986], [5.231, 1.692, 19.387], [4.585, 0.763, 22.169], [9.832, 4.897, 22.461], [8.084, 6.015, 22.166], [6.336, 1.086, 23.983], [2.438, 2.837, 18.637], [8.14, 8.85, 19.893], [4.584, 7.485, 23.557], [1.533, 8.6, 16.811], [1.076, 8.739, 21.974], [8.087, 3.489, 21.977], [7.064, 0.672, 15.964], [9.342, 7.394, 16.896], [6.312, 9.7, 20.259], [1.084, 0.766, 22.168], [2.831, 4.898, 22.464], [4.583, 6.012, 22.171], [1.127, 3.775, 19.849], [6.298, 4.424, 20.162], [6.336, 3.527, 23.931], [0.571, 4.673, 18.024], [8.087, 0.766, 22.165], [9.824, 7.573, 20.089], [9.851, 10.104, 20.308], [1.083, 3.488, 21.981], [2.83, 8.778, 23.925], [6.334, 6.337, 23.984], [8.087, 2.233, 23.559], [6.334, 4.899, 22.46], [6.292, 5.901, 18.238], [4.586, 8.738, 21.974], [8.174, 4.848, 18.274], [7.975, 2.031, 18.587], [6.432, 0.912, 17.913], [0.319, 3.359, 15.018], [10.113, 2.37, 19.863], [9.836, 4.876, 20.314], [8.086, 7.485, 23.556], [6.542, 6.662, 16.475], [9.83, 3.525, 23.935], [9.788, 0.89, 18.527], [1.414, 3.292, 16.809], [1.081, 7.486, 23.558], [2.873, 4.64, 20.395], [9.831, 6.333, 23.986], [9.835, 10.147, 22.459], [9.834, 1.082, 23.986], [1.082, 6.014, 22.17], [4.575, 8.884, 19.387], [5.686, 9.546, 17.677], [4.902, 7.007, 19.174], [9.723, 6.281, 18.543], [2.834, 3.528, 23.936], [1.084, 2.232, 23.563], [5.88, 3.49, 15.382], [9.453, 1.71, 14.284], [2.832, 9.555, 20.228], [3.031, 4.671, 12.591], [10.118, 10.325, 13.17], [1.206, 7.336, 18.432], [7.507, 8.872, 16.23], [4.369, 10.0, 15.949], [3.351, 8.872, 17.476], [0.929, 7.324, 15.4], [8.314, 10.151, 12.218], [5.02, 4.096, 17.809], [2.87, 5.801, 12.831], [8.985, 6.31, 14.495], [9.324, 8.947, 14.921], [7.184, 2.065, 14.27], [1.541, 7.175, 11.174], [3.216, 3.555, 12.386], [9.66, 2.856, 14.875], [7.106, 5.4, 14.678], [8.229, 10.006, 18.16]]}, "structure_after_r2SCAN": {"cell_angstrom": [10.5, 10.5, 29.0], "elements": "O Si Si O O Si Si O O Si O O Si O O O O O Si O O O O O O O O O Si O O Si O O O Si Si O O O Si O O O Si O O Si O O Si Si Si O Si O O O O Si O O Si Si Si O Si Si O O O O Hf Hf O Hf Hf O O O Hf Hf O O O O O O O O O O Hf O O O Hf Hf Hf O O O O O O Hf O Hf O O O O O O O O O Hf Hf Hf O O O Hf O O O Hf O O Hf Hf Hf O O Hf O O Hf O O Hf O Hf O O O C Tm O Tm Tm O O O O O O O Tm Tm O C Tm O", "tags": "100010111110100100110000101010101110111100001000010111000110101000100110121112112212122212122221121221112221121211222221211111121211212222111122111111111111111111111", "positions_angstrom": [[10.352, 0.309, 9.533], [2.773, 7.508, 5.895], [5.548, 6.995, 6.699], [3.584, 1.217, 7.64], [2.229, 1.629, 9.789], [3.217, 6.475, 8.406], [10.245, 4.462, 10.243], [0.677, 1.188, 11.867], [4.096, 10.355, 10.076], [4.665, 10.152, 11.568], [7.578, 2.617, 9.0], [2.497, 7.604, 7.495], [0.695, 1.485, 10.3], [8.548, 8.969, 5.737], [0.393, 4.509, 6.474], [1.374, 8.847, 12.725], [6.854, 7.806, 7.211], [10.115, 5.268, 8.837], [3.667, 1.23, 9.243], [3.572, 10.474, 12.776], [9.142, 8.653, 8.308], [6.147, 5.694, 5.938], [2.276, 0.732, 5.508], [8.913, 0.657, 7.274], [0.789, 5.19, 11.182], [10.33, 0.14, 5.13], [-0.01, 2.895, 9.922], [8.212, 4.478, 7.181], [4.774, 3.244, 16.181], [4.796, 1.503, 5.358], [8.812, 4.584, 11.016], [2.027, 4.667, 6.428], [3.105, 6.683, 9.97], [3.302, 3.622, 15.661], [4.864, 2.242, 9.643], [0.05, 9.358, 8.728], [6.033, 3.233, 9.166], [5.939, 0.623, 11.873], [5.148, 8.638, 11.91], [2.255, 10.011, 15.009], [6.69, 4.342, 6.638], [7.545, 0.778, 5.014], [4.416, 7.71, 5.743], [2.776, 3.269, 6.018], [7.473, 0.594, 11.229], [5.593, 3.934, 7.781], [2.401, 5.958, 5.46], [9.656, 5.201, 7.289], [9.346, 6.672, 6.678], [7.872, 2.142, 11.607], [8.824, 0.057, 5.742], [5.27, 8.008, 13.418], [9.926, 7.448, 15.037], [0.727, 8.38, 9.774], [1.202, 10.078, 5.835], [2.55, 5.073, 7.916], [4.798, 6.534, 8.06], [3.723, 8.231, 14.053], [6.282, 4.172, 10.457], [6.364, 1.635, 5.771], [7.09, 3.98, 12.943], [6.475, 1.238, 7.353], [7.521, 3.77, 11.415], [3.366, 1.736, 6.125], [7.773, 1.135, 8.337], [0.888, 9.844, 7.426], [2.636, 9.357, 13.539], [8.456, 7.984, 7.003], [6.737, 3.186, 5.526], [5.817, 6.549, 13.437], [7.512, 0.199, 9.66], [1.851, 8.677, 5.242], [4.531, 3.485, 19.445], [4.666, 2.302, 23.265], [0.726, 9.886, 17.832], [8.336, 3.624, 19.52], [1.059, 8.833, 19.561], [2.915, 1.154, 23.689], [0.414, 1.824, 16.84], [6.024, 9.011, 14.498], [2.913, 10.22, 22.162], [6.418, 10.218, 22.16], [8.684, 3.533, 15.075], [4.666, 3.555, 21.683], [7.742, 7.282, 18.689], [6.418, 8.845, 23.63], [9.916, 8.844, 23.641], [8.177, 8.807, 21.678], [4.778, 1.627, 16.537], [2.913, 6.406, 23.69], [5.33, 1.767, 19.138], [4.666, 0.831, 21.874], [9.913, 4.964, 22.166], [8.165, 6.083, 21.87], [6.417, 1.153, 23.688], [2.561, 2.91, 18.369], [8.224, 8.924, 19.598], [4.665, 7.553, 23.262], [1.643, 8.631, 16.552], [1.157, 8.807, 21.678], [8.168, 3.557, 21.681], [7.036, 0.658, 15.706], [9.413, 7.367, 16.639], [6.404, 9.787, 19.973], [1.165, 0.834, 21.873], [2.912, 4.966, 22.168], [4.664, 6.08, 21.875], [1.221, 3.824, 19.542], [6.389, 4.502, 19.894], [6.417, 3.595, 23.636], [0.673, 4.74, 17.743], [8.168, 0.834, 21.87], [9.902, 7.654, 19.815], [9.933, 10.187, 20.019], [1.164, 3.556, 21.686], [2.911, 8.846, 23.63], [6.415, 6.405, 23.689], [8.168, 2.301, 23.264], [6.415, 4.967, 22.165], [6.365, 5.96, 18.01], [4.666, 8.805, 21.678], [8.256, 4.898, 18.006], [8.074, 2.079, 18.284], [6.515, 0.951, 17.658], [0.397, 3.46, 14.782], [10.202, 2.432, 19.567], [9.915, 4.931, 20.031], [8.167, 7.553, 23.261], [6.619, 6.705, 16.255], [9.911, 3.593, 23.64], [9.89, 0.952, 18.228], [1.527, 3.383, 16.502], [1.162, 7.554, 23.262], [2.944, 4.72, 20.118], [9.912, 6.401, 23.69], [9.916, 10.215, 22.164], [9.915, 1.15, 23.691], [1.163, 6.081, 21.874], [4.644, 8.951, 19.107], [5.778, 9.584, 17.433], [4.985, 7.08, 18.939], [9.815, 6.322, 18.297], [2.915, 3.596, 23.641], [1.164, 2.3, 23.268], [6.014, 3.512, 15.209], [9.546, 1.756, 14.172], [2.904, 9.655, 19.958], [3.125, 4.67, 12.566], [10.219, 10.372, 13.079], [1.309, 7.377, 18.192], [7.59, 8.841, 16.021], [4.499, 10.059, 15.674], [3.449, 8.934, 17.239], [1.034, 7.307, 15.179], [8.352, 10.224, 12.228], [5.097, 4.178, 17.564], [2.909, 5.789, 12.832], [9.022, 6.473, 14.196], [9.508, 9.037, 14.819], [7.276, 2.075, 14.021], [1.532, 7.117, 11.146], [3.366, 3.563, 12.351], [9.739, 2.932, 14.682], [7.195, 5.425, 14.49], [8.332, 10.056, 17.864]]}, "notes_on_the_results": {"known_limit": "Where our DFT code holds a lanthanide's 4f shell in the core, it uses pslibrary's PAW files with an added f projector. That projector was set by agreement with VASP, so a repeat in VASP isn't wholly independent. "}, "run_times": ["melt and quench of 2 cells with the learned potential PET-MAD, 64 runs (165 atoms): 2,733 to 6,020 s each on 4 vCPUs (AMD EPYC).", "r²SCAN relaxation in our DFT code, 126 runs (165 atoms): 150 to 1,183 s each on 16 vCPUs (AMD EPYC, Intel Xeon).", "HSE06 single point in our DFT code, 4 runs (165 atoms): 540 to 1,807 s each on 16 vCPUs (AMD EPYC, Intel Xeon)."]}